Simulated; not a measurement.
{"formula": "SrSnB12", "space_group": "Fm-3m", "property": "relaxed structure and formation energy", "method": {"name": "r²SCAN", "program": "dft", "known_error": "On alloys and other crystals with few anions or none in our tests, it missed measured formation enthalpies by 0.05 eV per atom and volumes by 1.5% on average. Its competing phases and elements may have used any of our builds. Put on one zero, their energies agreed within 0.13 meV per atom in nine of ten, but about one magnetic run in fifty ended in another state."}, "notes": ["A learned potential took the relaxation's first steps, and DFT finished it. No distortion of lower symmetry was looked for, except any that an order of spins or orbitals brings, so the crystal may be unstable against one.", "The values with spin–orbit coupling rest on a further run, with no atom moved. All the others leave it out.", "The hull is built from a list of measured and predicted phases of these elements, in the same method. Most of those were relaxed by a learned potential and then loosely by DFT, which in a few left the potential's cell as it was.", "Our list of phases has no other structure of this formula, so none was compared."], "caution": "Some of these results are doubtful; see the notes after them.", "structure": {"cell": {"a": 8.382}, "sites": [["Sr", "4a", 0, 0, 0], ["Sn", "4b", 0.5, 0.5, 0.5], ["B", "48g", 0.1015, 0.25, 0.25]], "relaxed_in": "r²SCAN", "before_relaxation": {"source": "a calculated one from the Alexandria database", "space_group": "Fm-3m", "cell": {"a": 8.404}, "sites": [["Sr", "4a", 0, 0, 0], ["Sn", "4b", 0.5, 0.5, 0.5], ["B", "48g", 0.1014, 0.25, 0.25]]}}, "values": {"formation_energy_eV_per_atom": -0.162, "energy_above_hull_meV_per_atom": 102, "cohesive_energy_eV_per_atom": 5.83, "band_gap_eV": 0.53, "gap_is_direct": true, "least_direct_gap_eV": 0.53, "density_g_per_cm3": 3.79, "volume_Å3_per_atom": 10.52, "magnetic_order": "none", "formation_energy_with_spin_orbit_eV_per_atom": -0.159, "band_gap_with_spin_orbit_eV": 0.53, "least_direct_gap_with_spin_orbit_eV": 0.53, "dimensions_of_bonding": 3, "is_polar": false, "nearest_neighbours_Å": {"B–B": 1.7, "Sn–B": 3.08, "Sr–B": 3.08}, "neighbours": {"Sr": "24 B at 3.08 Å", "Sn": "24 B at 3.08 Å", "B": "5 B (1 at 1.70 and 4 at 1.76 Å), 2 Sr at 3.08 Å and 2 Sn at 3.08 Å"}, "lowest_mixture_of_other_formulas": [{"formula": "SrB6", "space_group": "Pm-3m", "share_of_atoms": 0.5, "formation_energy_eV_per_atom": -0.527, "structure_is_from": "the Materials Project"}, {"formula": "B", "share_of_atoms": 0.429}, {"formula": "Sn", "share_of_atoms": 0.071}], "energy_above_that_mixture_meV_per_atom": 102}, "notes_on_the_results": {"notes": ["With a gap as narrow as this crystal's, r²SCAN can put the wrong valley lowest, as it does in Ge.", "The formation energy is relative to fcc Sr (ferromagnetic in r²SCAN, unlike the real metal; the moments lower that metal by about 8 meV per Sr atom), grey Sn and α-rhombohedral B.", "No moments survive from a start with parallel spins.", "The band gap is direct, at X.", "At its size, the gap in r²SCAN is typically 20 to 40% too narrow, by our tests, and can be under half the real one."]}, "run_times": {"relaxation_and_ground_state": ["The learned potential PET-MAD, first guess at the structure, which DFT may not use (14 atoms): 11 s on 4 vCPUs (AMD EPYC).", "r²SCAN single point, 2 runs (14 atoms): 5 s (5×5×5 k-mesh) and 8 s (4×4×4 k-mesh, spin-polarised) on 4 vCPUs (AMD EPYC).", "r²SCAN relaxation (14 atoms, 5×5×5 k-mesh, 7 steps): 8 s on 4 vCPUs (AMD EPYC).", "r²SCAN relaxation (14 atoms, 7×7×7 k-mesh, 2 steps): 4 s on 16 vCPUs (AMD EPYC).", "r²SCAN single point with band energies, 2 runs (14 atoms, 6×6×6 k-mesh): 6 s (bands at 11 k-points) and 8 s (bands at 48 k-points) on 4 vCPUs (AMD EPYC).", "r²SCAN+SOC single point with band energies (14 atoms, 5×5×5 k-mesh, bands at 8 k-points): 5 s on 16 vCPUs (AMD EPYC).", "Together these used 5.5 vCPU-minutes."]}}